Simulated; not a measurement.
{"formula": "LaFe2Si2", "space_group": "I4/mmm", "property": "Bader charges", "method": {"name": "r²SCAN, with Bader's analysis of the density", "program": "our DFT code", "known_error": "In our tests on over 100 crystals, our DFT code's and VASP's mean charges of an element differed by 0.01 e in the median, and by about 0.3 e at most, in perchlorates, where our DFT code's match a calculation with all the electrons."}, "notes": ["A Bader charge is not an oxidation state: in a salt it's usually smaller, and in an alloy it also counts how the atoms share the space.", "Our own script averages the atoms' charges, and gives any maximum of the density on a bond between two like atoms of a non-metal or metalloid to those atoms.", "Electrons between the atoms, as in an electride, count as an atom's unless the density has a maximum there.", "The remaining notes are on the crystal's structure and ground state.", "r²SCAN puts the magnetic metals Cr, Fe and Co too low in energy beside many of their compounds, so one that has been made can seem unstable, most of all where that element is among its competing phases.", "r²SCAN can give a metal moments that are too large, or that the real one lacks, and can choose the wrong order."], "caution": "The crystal's structure or ground state is in some doubt; see the notes after the results.", "structure": {"cell": {"a": 4.116, "c": 10.124}, "sites": [["La", "2a", 0, 0, 0], ["Fe", "4d", 0, 0.5, 0.25], ["Si", "4e", 0, 0, 0.3687]], "relaxed_in": "r²SCAN", "starting_structure": "a calculated one from the Materials Project"}, "values": {"mean_charges_e": {"La": 1.49, "Fe": -0.03, "Si": -0.72}, "mean_basin_volumes_Å3": {"La": 20.5, "Fe": 13.9, "Si": 18.7}}, "ground_state": {"method": "r²SCAN", "program": "our DFT code", "energy_above_hull_meV_per_atom": 26, "magnetic_order": "antiferromagnetic"}, "notes_on_the_results": {"notes": ["The remaining notes are on the crystal's structure and ground state.", "In its magnetic order, a distortion strains the crystal by up to 1.6%, which is averaged out in the structure that is given."]}, "run_times": {"this_property": ["Our DFT code, r²SCAN single point with Bader charges (10 atoms, 560 k-points, spin-polarised): 28 s on 16 vCPUs (AMD EPYC)."]}}